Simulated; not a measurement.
{"formula": "Pb2GeI6", "space_group": "R-3m", "property": "refractive index and optical absorption", "method": {"name": "r²SCAN+rVV10 by independent particles, moved to HSE06's gap, without excitons, local fields, phonons or spin–orbit coupling", "program": "dft", "known_error": "In our tests on 54 crystals with direct gaps over 1.2 eV, it missed the refractive index measured below the gap by 3% on average, while Abbe numbers were about a quarter too high, and absorption near the edge was often only half the measured."}, "notes": ["Local fields would lower the index and the absorption most for light polarised perpendicular to its layers. In our tests on four layered semiconductors, that index less the one within the layers was 0.2 to 0.6 too high, so a large birefringence may be half the real one, and a small one many times too small or of the wrong sign. If p, d or f levels of Pb and I form a band edge, spin–orbit coupling mixes them, which can brighten a weak or forbidden transition, though not one that parity forbids, and can shrink the spread between polarisations.", "The onsets share the error of HSE06's gap. In our tests on ten halides of Tl or Pb, HSE06 without spin–orbit coupling missed the measured gap by 0.3 eV on average, either way.", "In our tests on five halides of Tl or Pb, HSE06's gap with the coupling was 0.4 to 1.0 eV narrower than the measured one.", "Coordinates of k are in the reciprocal axes of the conventional cell.", "The remaining notes are on the crystal's structure and ground state.", "Without spin–orbit coupling, the gap in r²SCAN+rVV10 of a halide of Tl or Pb is typically about 10% too narrow.", "With spin–orbit coupling a gap in r²SCAN+rVV10 is usually too narrow, so it needn't be nearer the real one than the gap without."], "caution": "Some of these results are doubtful; see the notes after them.", "structure": {"cell": {"a": 4.427, "c": 63.453}, "sites": [["Pb", "6c", 0, 0, 0.4429], ["Ge", "3a", 0, 0, 0], ["I", "6c", 0, 0, 0.0788], ["I", "6c", 0, 0, 0.1929], ["I", "6c", 0, 0, 0.3072]], "relaxed_in": "r²SCAN+rVV10", "starting_structure": "a calculated one, made by putting other elements into a structure from the Materials Project or the Crystallography Open Database and relaxing it with the learned potential PET-OMat"}, "values": {"refractive_index_at_long_wavelengths": 2.56, "electronic_permittivity": 6.57, "refractive_index_at_589_nm": 2.8, "refractive_index_at_589_nm_by_polarisation": {"across c": 2.82, "along c": 2.74}, "birefringence_at_long_wavelengths": 0.053, "birefringence_at_589_nm": 0.084, "abbe_number": null, "onset_of_direct_absorption_at_1_per_μm_eV": 3.02, "onset_above_band_gap_eV": 0.6, "onset_of_direct_absorption_at_10_per_μm_eV": 3.36, "direct_absorption_at_589_nm_per_μm": 0, "efficiency_of_an_ideal_solar_cell_0.5_μm_thick_by_direct_absorption_percent": 6.0}, "ground_state": {"method": "r²SCAN+rVV10", "program": "dft", "energy_above_hull_meV_per_atom": 12, "magnetic_order": "none"}, "notes_on_the_results": {"notes": ["Every transition is moved up by 0.40 eV, which makes the least direct gap 2.43 eV, as in HSE06. That is also its band gap.", "The transition across r²SCAN+rVV10's least direct gap, at the zone-boundary point k = (0, 0, 1.5), is weak: its Kane energy 2|p|²/m is 0.27 eV, as a mean over polarisations (0.00 across c and 0.82 along c). The first transition at that point whose mean Kane energy is 1 eV or more lies 0.70 eV higher.", "Direct absorption that is under 1 per μm, but can still matter in a thick piece, begins at the least direct gap of 2.43 eV.", "Some polarisation reaches 1 per μm at 2.73 eV, and at 3.05 eV all of them do, a spread of 0.32 eV. By axis, it is first reached at 3.05 eV across c and 2.73 eV along c.", "Up to 9 eV, the mean ε₂, smoothed by 0.1 eV, has peaks of 18 at 4.9 eV and 1.7 at 7.3 eV.", "The mean index rises by 0.2172 from 656 to 486 nm, for an Abbe number of 8.3, which doesn't count, since the crystal absorbs at or near those wavelengths.", "Sunlight (AM1.5G) offers 7.2 mA/cm² above the band gap of 2.43 eV, of which a film 500 nm thick on a mirror, with no reflection at its front, absorbs 3.1. With only the radiative loss of a perfect absorber with that gap, a film's efficiency would be 6.0%.", "Spin–orbit coupling, which is left out, narrows the least direct gap by 0.30 eV, and may move the onsets by as much. A solar cell's efficiency could be far from this one."]}, "run_times": {"this_property": ["HSE06 single point with band energies (9 atoms, 25 k-points, bands at 2 k-points): 18 s on 16 vCPUs (AMD EPYC).", "r²SCAN+rVV10 single point with independent-particle optics (9 atoms, 49 k-points, 133 bands, k·p interpolation between the k-points): 57 s on 4 vCPUs (Intel Xeon).", "r²SCAN+rVV10 single point with independent-particle optics (9 atoms, 49 k-points, 1 k-point for the optics, 20 empty bands): 41 s on 4 vCPUs (Intel Xeon).", "Together these used 11 vCPU-minutes."]}}